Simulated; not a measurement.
{"formula": "Cu2In2Te3S", "space_group": "C2", "property": "surface energy and band edges", "of": {"face": "(0 0 1)", "terminations": ["Te, with Cu at 0.89 Å beneath it as cut", "Cu, with Te at 0.25 Å beneath it as cut"]}, "method": {"name": "r²SCAN+rVV10 on a slab", "program": "dft"}, "notes": ["The cut breaks 7.4 Cu–Te (2.58 to 2.60 Å) and 2.5 In–Te (2.82 Å) bonds per nm², for the two new faces together.", "The slab's two sides differ, so its energy and stress are their means, and any pair of numbers is in the order of the terminations.", "The slab is bare and stoichiometric. A learned potential (PET-OMat) chose its cut.", "The values leave out spin–orbit coupling.", "The remaining notes are on the crystal's structure and ground state.", "r²SCAN+rVV10 puts Cu's and Ag's filled d levels too high, so such a compound's gap is typically 0.6 to 1.1 eV too narrow, and can close.", "With spin–orbit coupling a gap in r²SCAN+rVV10 is usually too narrow, so it needn't be nearer the real one than the gap without."], "caution": "Some of these results are doubtful; see the notes after them.", "values": {"mean_surface_energy_J_per_m2": null, "ionisation_energy_eV": null, "electron_affinity_eV": null}, "structure": {"cell": {"a": 13.473, "b": 6.014, "c": 6.04, "beta": 116.6}, "sites": [["Cu", "4c", 0.1131, 0, 0.8351], ["In", "4c", 0.1203, 0.4564, 0.3844], ["Te", "2a", 0, 0.759, 0], ["Te", "4c", 0.2492, 0.7257, 0.7884], ["S", "2b", 0, 0.2036, 0.5]], "relaxed_in": "r²SCAN+rVV10", "starting_structure": "a calculated one from the Open Quantum Materials Database", "slab": {"atoms": 64, "thickness_A": 21.6, "surface_cell": {"a": 7.38, "b": 11.26, "gamma": 77.3}}}, "ground_state": {"method": "r²SCAN+rVV10", "program": "dft", "energy_above_hull_meV_per_atom": 20, "magnetic_order": "none"}, "notes_on_the_results": {"notes": ["As cut, the slab seems to have an electric field inside, from a polar cut or from charge that passes between its sides, and it wasn't relaxed. Another termination of this face needn't have one. Such a field tilts a slab's levels, and makes its energy depend on its thickness. So its figures are unreliable, and none is given as a value."], "on_the_method": {"known_error": "None applies, since it gives no value."}}, "run_times": {"this_property": ["The learned potential PET-OMat, first guess at the structure, which DFT may not use (8 atoms): 6 s on 4 vCPUs (Intel Xeon).", "The learned potential PET-OMat, screening and relaxations of candidate slabs, 3 runs (at most 128 atoms): from 73 s (1 face) to 3.8 min (15 faces) on 16 vCPUs, summing to 7.1 min.", "r²SCAN+rVV10 single point, 18 runs: from 19 s (24 atoms, 9 k-points, cell with vacuum) to 5.4 min (64 atoms, 40 k-points, cell with vacuum) on 16 vCPUs, summing to 26 min.", "r²SCAN+rVV10 single point, 3 runs: from 30 s (8 atoms, 140 k-points) to 85 s (16 atoms, 105 k-points) on 4 vCPUs (Intel Xeon), summing to 2.6 min.", "r²SCAN+rVV10 single point (16 atoms, 520 k-points): 7 s on one H100 GPU.", "r²SCAN+rVV10 relaxation in a fixed cell, 6 runs (cell with vacuum): from 30 s (24 atoms, 12 k-points, 5 steps) to 2.7 min (64 atoms, 8 k-points, 7 steps) on 16 vCPUs (AMD EPYC), summing to 7.9 min.", "r²SCAN+rVV10 single point with band energies, 3 runs (cell with vacuum): from 74 s (32 atoms, 20 k-points, bands at 20 k-points) to 3.9 min (64 atoms, 15 k-points, bands at 14 k-points) on 16 vCPUs (AMD EPYC), summing to 6.5 min.", "r²SCAN+rVV10 single point with band energies, 2 runs (8 atoms, bands at 1 k-point): 14 s (75 k-points) and 19 s (5×5×5 k-mesh) on 4 vCPUs (AMD EPYC).", "HSE06 single point with band energies (8 atoms, 75 k-points, bands at 1 k-point): 33 s on 16 vCPUs (AMD EPYC).", "HSE06 single point, 3 runs: from 2.6 min (8 atoms, 75 k-points) to 11 min (24 atoms, 9 k-points, cell with vacuum) on 16 vCPUs, summing to 24 min.", "HSE06 single point (48 atoms, 6 k-points, cell with vacuum): 2.9 h on 32 vCPUs (AMD EPYC).", "Together these used 111 vCPU-hours and 7 s of an H100.", "These runs were for 5 cuts of its faces together."]}}